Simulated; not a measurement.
{"formula": "C13H8Br2ClN3O2", "space_group": "P-1", "property": "refractive index and optical absorption", "method": {"name": "r²SCAN+rVV10 by independent particles, moved to HSE06's gap, without excitons, local fields, phonons or spin–orbit coupling", "program": "dft", "known_error": "In our tests on three crystals of molecules or rare-gas atoms the refractive index was 6 to 9% too high, partly because their relaxed cells are denser than the measured ones."}, "notes": ["Local fields, which are strong in a molecule or a molecular ion, would lower the index most along its bonds, and can halve the birefringence, though they hardly changed a carbonate's.", "The onsets rest on HSE06's gap, which is too narrow in such crystals, and leave out excitons, which lower a real edge and so take back much of that error, or reverse it. In our two tests, that gap lay 0.3 and 0.4 eV above the measured edge of absorption.", "Coordinates of k are in the reciprocal axes of the conventional cell.", "The remaining notes are on the crystal's structure and ground state.", "In a crystal of molecules, the gap in r²SCAN+rVV10 was typically 35 to 45% narrower than by G₀W₀ in our tests."], "structure": {"cell": {"a": 4.928, "b": 7.693, "c": 18.483, "alpha": 103.15, "beta": 91.17, "gamma": 98.11}, "sites": [["C", "2i", 0.0024, 0.28, 0.259], ["C", "2i", 0.0339, 0.23, 0.9314], ["C", "2i", 0.0423, 0.745, 0.6146], ["C", "2i", 0.1056, 0.2775, 0.8089], ["C", "2i", 0.106, 0.7686, 0.8172], ["C", "2i", 0.1389, 0.259, 0.0094], ["C", "2i", 0.1436, 0.7914, 0.6875], ["C", "2i", 0.1423, 0.836, 0.2131], ["C", "2i", 0.195, 0.3094, 0.8826], ["C", "2i", 0.1961, 0.3778, 0.408], ["C", "2i", 0.2102, 0.8817, 0.0975], ["C", "2i", 0.2536, 0.3985, 0.2799], ["C", "2i", 0.3391, 0.4503, 0.3554], ["H", "2i", 0.223, 0.3366, 0.7693], ["H", "2i", 0.257, 0.7594, 0.9516], ["H", "2i", 0.2677, 0.4175, 0.4659], ["H", "2i", 0.3095, 0.8496, 0.83], ["H", "2i", 0.3332, 0.8832, 0.7045], ["H", "2i", 0.3385, 0.9516, 0.0627], ["H", "2i", 0.3067, 0.4053, 0.1799], ["H", "2i", 0.3866, 0.3961, 0.9036], ["O", "2i", 0.3872, 0.2928, 0.0269], ["O", "2i", 0.4059, 0.4613, 0.2299], ["N", "2i", 0.0443, 0.283, 0.133], ["N", "2i", 0.0524, 0.7566, 0.9394], ["N", "2i", 0.2976, 0.9155, 0.1688], ["Br", "2i", 0.2352, 0.8428, 0.5416], ["Br", "2i", 0.346, 0.3746, 0.6143], ["Cl", "2i", 0.2587, 0.8787, 0.305]], "relaxed_in": "r²SCAN+rVV10", "starting_structure": "a measured one from the Crystallography Open Database"}, "values": {"refractive_index_at_long_wavelengths": 1.92, "electronic_permittivity": 3.68, "refractive_index_at_589_nm": 2.02, "refractive_index_at_589_nm_by_polarisation": {"at 29° from b": 1.58, "at 36° from a": 2.05, "at 5° from c": 2.35}, "birefringence_at_long_wavelengths": 0.62, "birefringence_at_589_nm": 0.768, "abbe_number": 9.9, "onset_of_direct_absorption_at_1_per_μm_eV": 2.98, "onset_above_band_gap_eV": 0.05, "onset_of_direct_absorption_at_10_per_μm_eV": 3.18, "direct_absorption_at_589_nm_per_μm": 0, "efficiency_of_an_ideal_solar_cell_0.5_μm_thick_by_direct_absorption_percent": 4.7}, "ground_state": {"method": "r²SCAN+rVV10", "program": "dft", "energy_above_hull_meV_per_atom": 326, "magnetic_order": "none"}, "notes_on_the_results": {"notes": ["Every transition is moved up by 0.74 eV, which makes the least direct gap 2.98 eV, as in HSE06. The band gap in HSE06 is 2.93 eV, and without phonons nothing is absorbed between the two.", "The transition across r²SCAN+rVV10's least direct gap, at a point near k = (0.5, −0.15, 0.05), is weak: its Kane energy 2|p|²/m is 0.15 eV, as a mean over polarisations. The first transition at that point whose mean Kane energy is 1 eV or more lies 0.79 eV higher.", "Some polarisation reaches 1 per μm at 2.98 eV, and at 3.74 eV all of them do, a spread of 0.76 eV. The first polarisation lies at 50° from a and the last at 24° from b, 90° apart.", "Up to 10 eV, the mean ε₂, smoothed by 0.1 eV, has 6 peaks, of which the lowest in energy and the most prominent are 1.3 at 3.2 eV, 3.5 at 3.9 eV, 3.4 at 5.7 eV and 2.4 at 6.6 eV.", "Sunlight (AM1.5G) offers 2.3 mA/cm² above the band gap of 2.93 eV, of which a film 500 nm thick on a mirror, with no reflection at its front, absorbs 2.0 by direct transitions. With only the radiative loss of a perfect absorber with that gap, a film's efficiency would be 4.7%.", "The remaining notes are on the crystal's structure and ground state.", "Its volume ends 6% smaller than in the measured structure from which it began. The calculation leaves out thermal and zero-point expansion."]}, "run_times": {"this_property": ["HSE06 single point with band energies (58 atoms, 18 k-points, bands at 9 k-points): 83 s on 32 vCPUs (Intel Xeon).", "r²SCAN+rVV10 single point with independent-particle optics (58 atoms, 30 k-points, 262 bands, k·p interpolation between the k-points): 93 s on 16 vCPUs (Intel Xeon).", "r²SCAN+rVV10 single point with independent-particle optics (58 atoms, 30 k-points, 1 k-point for the optics, 78 empty bands): 51 s on 16 vCPUs (Intel Xeon).", "Together these used 83 vCPU-minutes."]}}